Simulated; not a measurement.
{"formula": "Nb2Au", "space_group": "I4/mmm", "property": "Bader charges", "method": {"name": "r²SCAN, with Bader's analysis of the density", "program": "our DFT code", "known_error": "In our tests on over 100 crystals, our DFT code's and VASP's mean charges of an element differed by 0.01 e in the median, and by about 0.3 e at most, in perchlorates, where our DFT code's match a calculation with all the electrons."}, "notes": ["A Bader charge is not an oxidation state: in a salt it's usually smaller, and in an alloy it also counts how the atoms share the space.", "Our own script averages the atoms' charges, and gives any maximum of the density on a bond between two like atoms of a non-metal or metalloid to those atoms.", "Electrons between the atoms, as in an electride, count as an atom's unless the density has a maximum there.", "The values leave out spin–orbit coupling."], "structure": {"cell": {"a": 2.806, "c": 13.444}, "sites": [["Nb", "4e", 0, 0, 0.3356], ["Au", "2a", 0, 0, 0]], "relaxed_in": "r²SCAN", "starting_structure": "a calculated one from the Alexandria database"}, "values": {"mean_charges_e": {"Nb": 0.47, "Au": -0.93}, "mean_basin_volumes_Å3": {"Nb": 16.4, "Au": 20.0}}, "ground_state": {"method": "r²SCAN", "program": "our DFT code", "energy_above_hull_meV_per_atom": 22, "magnetic_order": "none"}, "notes_on_the_results": {"notes": ["The remaining notes are on the crystal's structure and ground state.", "Another structure of this formula, one from Alexandria in space group Fmmm, lies 13 meV per atom below the crystal."]}, "run_times": {"this_property": ["Our DFT code, r²SCAN single point with Bader charges (3 atoms, 4,608 k-points): 17 s on 4 vCPUs (Intel Xeon)."]}}